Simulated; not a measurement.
{"formula": "Cu2MnS3", "space_group": "Cmc2_1", "property": "relaxed structure and formation energy", "method": {"name": "r²SCAN", "program": "dft", "known_error": "On magnetic metals in our tests, it missed measured formation enthalpies by 0.08 eV per atom and volumes by 2% on average. Its competing phases and elements may have used any of our builds. Put on one zero, their energies agreed within 0.13 meV per atom in nine of ten, but about one magnetic run in fifty ended in another state."}, "notes": ["A learned potential took the relaxation's first steps, and DFT finished it. No distortion of lower symmetry was looked for, except any that an order of spins or orbitals brings, so the crystal may be unstable against one.", "The hull is built from a list of measured and predicted phases of these elements, in the same method. Most of those were relaxed by a learned potential and then loosely by DFT, which in a few left the potential's cell as it was.", "In our tests the cohesive energies of 22 transition metals missed by 0.4 eV per atom on average, and a compound carries its elements' errors in proportion.", "The states at the Fermi level are averaged over about 0.1 eV.", "A label such as S1 counts that element's sites, in the structure's order.", "The formation energy is relative to fcc Cu, antiferromagnetic δ-Mn (lower in r²SCAN than its usual form) and orthorhombic S₈.", "Without a U, r²SCAN can turn an insulating sulfide or selenide with moments into a metal, as r²SCAN did GaV₄S₈ in our tests, though most such metals had no gap in HSE06 either.", "r²SCAN can give a metal moments that are too large, or that the real one lacks, and can choose the wrong order."], "structure": {"cell": {"a": 10.946, "b": 6.369, "c": 6.275}, "sites": [["Cu", "8b", 0.1687, 0.1643, 0], ["Mn", "4a", 0, 0.3304, 0.4903], ["S", "4a", 0, 0.3273, 0.8629], ["S", "8b", 0.1686, 0.164, 0.36]], "relaxed_in": "r²SCAN", "before_relaxation": {"source": "a calculated one from the Alexandria database", "space_group": "Cmc2_1", "cell": {"a": 10.881, "b": 6.389, "c": 6.271}, "sites": [["Cu", "8b", 0.1684, 0.1642, 0], ["Mn", "4a", 0, 0.3357, 0.4898], ["S", "4a", 0, 0.3317, 0.8557], ["S", "8b", 0.1639, 0.1679, 0.3634]]}}, "values": {"formation_energy_eV_per_atom": -0.542, "energy_above_hull_meV_per_atom": 29, "cohesive_energy_eV_per_atom": 3.86, "band_gap_eV": 0.0, "states_at_fermi_level_per_eV_per_atom": 0.45, "unenhanced_sommerfeld_coefficient_mJ_per_K2_per_mol_of_atoms": 1.06, "density_g_per_cm3": 4.22, "volume_Å3_per_atom": 18.23, "magnetic_order": "ferrimagnetic", "kind_of_order_is_decided_in_this_method": true, "net_moment_μB_per_formula_unit": 3.0, "dimensions_of_bonding": 3, "is_polar": true, "nearest_neighbours_Å": {"Cu–S": 2.26, "Mn–S": 2.28}, "neighbours": {"Cu": "4 S (1 at 2.26, 2 at 2.27 and 1 at 2.29 Å) [CuS₄ tetrahedron, angles 106 to 113°]", "Mn": "4 S (2 at 2.28, 1 at 2.32 and 1 at 2.34 Å) [MnS₄ tetrahedron]", "S1": "2 Cu at 2.29 Å and 2 Mn at 2.32 and 2.34 Å", "S2": "3 Cu (1 at 2.26 and 2 at 2.27 Å) and 1 Mn at 2.28 Å"}, "shortest_distances_of_other_pairs_Å": {"Cu–Mn": 3.63, "Cu–Cu": 3.65, "Mn–Mn": 3.81}, "lowest_mixture_of_other_formulas": [{"formula": "CuMn2S4", "space_group": "Fd-3m", "share_of_atoms": 0.583, "formation_energy_eV_per_atom": -0.788, "structure_is_by_analogy": true}, {"formula": "Cu3S2", "space_group": "P-42_1m", "share_of_atoms": 0.417, "formation_energy_eV_per_atom": -0.267, "structure_is_by_analogy": true}], "energy_above_that_mixture_meV_per_atom": 29}, "notes_on_the_results": {"notes": ["Through its 4 S, Cu shares corners with 7 Cu (Cu–S–Cu 107 to 113°) and 5 Mn. Through its 4 S, Mn shares corners with 10 Cu and 2 Mn (Mn–S–Mn 110°).", "Another structure of this formula, one from Alexandria in space group Fdd2, lies 13 meV per atom below the crystal. That structure has a formation energy of −0.555 eV per atom and 18.2 Å³ per atom, and is listed with 24 atoms in its primitive cell. On its own mesh of k-points, that structure's gap is zero in r²SCAN (a full calculation may find another magnetic order, and a gap that differs by about 1 eV)."]}, "run_times": {"relaxation_and_ground_state": ["The learned potential PET-OMat, first guess at the structure, which DFT may not use (12 atoms): 13 s on 4 vCPUs (AMD EPYC).", "r²SCAN single point (12 atoms, 48 k-points, spin-polarised): 35 s on 4 vCPUs (Intel Xeon).", "r²SCAN single point, 15 runs (spin-polarised): from 11 s (12 atoms, 192 k-points, light settings) to 82 s (48 atoms, 112 k-points) on 16 vCPUs (AMD EPYC), summing to 6.9 min.", "r²SCAN relaxation, 4 runs (spin-polarised): from 24 s (12 atoms, 180 k-points, 6 steps) to 85 s (48 atoms, 50 k-points, 5 steps) on 16 vCPUs (AMD EPYC), summing to 3.1 min.", "r²SCAN single point with band energies, 2 runs (12 atoms, 384 k-points, spin-polarised): 24 s (bands at 20 k-points) and 46 s (bands at 186 k-points) on 16 vCPUs (AMD EPYC).", "Together these used 3.0 vCPU-hours."]}}